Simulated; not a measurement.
{"formula": "GdVO3", "space_group": "Pc", "property": "electric field gradients and quadrupole couplings", "method": {"name": "r²SCAN+U (U = 1 eV on V)", "program": "dft", "known_error": "In our tests on 74 crystals, none a known magnet or with a U, 83 quadrupole couplings lay typically 10% from the measured ones, but small ones can be far off, and in four salts with nearly degenerate d orbitals Fe's Mössbauer splittings were mostly 1.6 to 3 times too large."}, "notes": ["The gradients are for atoms at rest. Vzz is the tensor's principal value of largest size. A coupling is the size of eQVzz/h, for the isotope's tabulated quadrupole moment Q (Stone, IAEA, INDC(NDS)-0833, 2021). A site's number counts its element's sites in the structure's order.", "Spin–orbit coupling is left out, which can move the gradients at and beside Gd. In our tests it moved some heavy elements' by next to nothing, and Bi's in Bi₂Se₃ by over half.", "The gradient at Gd is less sure than the known error says: in our tests on three metals, Gd's was 0.4 to 1.6 times the measured one.", "The gradients are those of the magnetic state, whose order, uneven filling of the orbitals or slight distortion can give a site a gradient or an asymmetry that the structure's symmetry forbids. Where it makes a site's atoms differ, the largest is given. An NQR line leaves out the hyperfine field of that order, which would split it.", "The remaining notes are on the crystal's structure and ground state.", "In our tests on oxides, the gap in r²SCAN with a U missed measured ones by 0.5 eV on average, and was about as often too wide as too narrow.", "r²SCAN+U can choose the wrong magnetic order, or give one to a crystal that really has none.", "With a U, an order of the d orbitals can distort a crystal far more than it really does."], "caution": "The crystal's structure or ground state is in some doubt; see the notes after the results.", "values": {"sites": {"Gd": {"Vzz_1e21_V_per_m2": 14.4, "asymmetry": 0.24, "isotope": "155Gd", "quadrupole_coupling_size_MHz": 442, "highest_NQR_line_MHz": 223}, "V": {"Vzz_1e21_V_per_m2": -8.12, "asymmetry": 0.07, "Vzz_axis": "towards a neighbouring O", "isotope": "51V", "quadrupole_coupling_size_MHz": 10.2, "highest_NQR_line_MHz": 2.19}, "O1": {"Vzz_1e21_V_per_m2": 1.48, "asymmetry": 0.55, "isotope": "17O", "quadrupole_coupling_size_MHz": 0.919, "highest_NQR_line_MHz": 0.262}, "O2": {"Vzz_1e21_V_per_m2": 1.32, "asymmetry": 0.73, "isotope": "17O", "quadrupole_coupling_size_MHz": 0.816, "highest_NQR_line_MHz": 0.226}, "O3": {"Vzz_1e21_V_per_m2": -0.99, "asymmetry": 0.64, "isotope": "17O", "quadrupole_coupling_size_MHz": 0.612, "highest_NQR_line_MHz": 0.172}}}, "structure": {"cell": {"a": 3.996, "b": 3.893, "c": 7.714, "beta": 90.51}, "sites": [["Gd", "2a", 0, 0.1117, 0], ["V", "2a", 0.4984, 0.4467, 0.2988], ["O", "2a", 0.4934, 0.4716, 0.0525], ["O", "2a", 0.4992, 0.0408, 0.815], ["O", "2a", 0.9974, 0.4175, 0.315]], "relaxed_in": "r²SCAN+U (U = 1 eV on V)", "starting_structure": "a calculated one from the Open Quantum Materials Database"}, "ground_state": {"method": "r²SCAN+U", "program": "dft", "energy_above_hull_meV_per_atom": 196, "magnetic_order": "antiferromagnetic"}, "notes_on_the_results": {"notes": ["Among the atoms of V, Vzz lies along 2 different directions.", "By Löwdin's projections, V's d orbitals hold 3.35 electrons, and dxy + dx²−y² − (dxz + dyz)/2 − dz² is −0.68, with z along the axis of Vzz. These counts move charge from anions to cations, so they compare only between sites with like neighbours, and to about 0.03 electron. A positive imbalance makes Vzz more positive, but uneven p orbitals, which aren't counted, often outweigh it.", "The remaining notes are on the crystal's structure and ground state.", "The crystal's structure is within 0.1 Å of space group Pmc2_1.", "The crystal's relaxation began in space group P4mm with 5 atoms in the primitive cell, and didn't keep that symmetry.", "The crystal lies 196 meV per atom above another structure of this formula, one from the Materials Project in space group Pnma.", "The electrons with a U may settle in several states, and this is the lowest that a search found in this cell."]}, "run_times": {"this_property": ["r²SCAN+U single point with electric field gradients (20 atoms, 168 k-points, spin-polarised): 3.7 min on 16 vCPUs (AMD EPYC).", "r²SCAN+U single point (20 atoms, 168 k-points, spin-polarised): 2.8 min on 16 vCPUs (AMD EPYC).", "Together these used 1.7 vCPU-hours."]}}